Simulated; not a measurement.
{"formula": "Mg5Zn3", "space_group": "I4/mcm", "property": "electric field gradients and quadrupole couplings", "method": {"name": "r²SCAN", "program": "dft", "known_error": "In our tests on 74 crystals, 83 quadrupole couplings of various elements lay typically 10% from the measured ones, and within 25% four times in five, though small ones can be far off."}, "notes": ["The gradients are for atoms at rest. Vzz is the tensor's principal value of largest size. A coupling is the size of eQVzz/h, for the isotope's tabulated quadrupole moment Q (Stone, IAEA, INDC(NDS)-0833, 2021). A site's number counts its element's sites in the structure's order."], "caution": "Some of these results are doubtful; see the notes after them.", "structure": {"cell": {"a": 6.966, "c": 12.727}, "sites": [["Mg", "4c", 0, 0, 0], ["Mg", "16l", 0.1664, 0.6664, 0.1509], ["Zn", "4a", 0, 0, 0.25], ["Zn", "8h", 0.3731, 0.8731, 0]], "relaxed_in": "r²SCAN", "starting_structure": "a guess, made by putting other elements into another crystal's structure, and relaxing or resizing it with learned potentials"}, "values": {"sites": {"Mg1": {"Vzz_1e21_V_per_m2": 1.09, "asymmetry": 0.0, "isotope": "25Mg", "quadrupole_coupling_size_MHz": 5.26, "highest_NQR_line_MHz": 1.58}, "Mg2": {"Vzz_1e21_V_per_m2": 0.45, "asymmetry": 0.43, "isotope": "25Mg", "quadrupole_coupling_size_MHz": 2.17, "highest_NQR_line_MHz": 0.63}, "Zn1": {"Vzz_1e21_V_per_m2": 2.62, "asymmetry": 0.0, "Vzz_axis": "along c (towards a neighbouring Mg)", "isotope": "67Zn", "quadrupole_coupling_size_MHz": 7.74, "highest_NQR_line_MHz": 2.32}, "Zn2": {"Vzz_1e21_V_per_m2": -2.95, "asymmetry": 0.24, "Vzz_axis": "at right angles to c (towards a neighbouring Zn)", "isotope": "67Zn", "quadrupole_coupling_size_MHz": 8.69, "highest_NQR_line_MHz": 2.58}}}, "ground_state": {"method": "r²SCAN", "program": "dft", "energy_above_hull_meV_per_atom": 45, "magnetic_order": "none"}, "notes_on_the_results": {"notes": ["At Zn1, a coarser mesh of k-points changes the gradient by 6%.", "At Zn2, a coarser mesh of k-points changes the gradient by 6%.", "At Mg1 and Mg2, a coarser mesh of k-points may change the gradient by up to a quarter, or by 0.04 × 10²¹ V/m² where it is small.", "The remaining notes are on the crystal's structure and ground state.", "Another structure of this formula, one built by analogy with a form of Mg₅Hg₃, in space group P6_3/mcm, lies 13 meV per atom below the crystal."]}, "run_times": {"this_property": ["r²SCAN single point with electric field gradients (16 atoms, 600 k-points): 13 s on 16 vCPUs (Intel Xeon).", "r²SCAN single point with electric field gradients (16 atoms, 288 k-points): 25 s on 4 vCPUs (Intel Xeon).", "Together these used 5.1 vCPU-minutes."]}}